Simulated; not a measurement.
{"formula": "Ti2CoNi", "space_group": "P4/mmm", "property": "Bader charges", "method": {"name": "r²SCAN, with Bader's analysis of the density", "program": "our DFT code", "known_error": "In our tests on over 100 crystals, our DFT code's and VASP's mean charges of an element differed by 0.01 e in the median, and by about 0.3 e at most, in perchlorates, where our DFT code's match a calculation with all the electrons."}, "notes": ["A Bader charge is not an oxidation state: in a salt it's usually smaller, and in an alloy it also counts how the atoms share the space.", "Our own script averages the atoms' charges, and gives any maximum of the density on a bond between two like atoms of a non-metal or metalloid to those atoms.", "Electrons between the atoms, as in an electride, count as an atom's unless the density has a maximum there.", "The remaining notes are on the crystal's structure and ground state.", "r²SCAN puts the magnetic metals Cr, Fe and Co too low in energy beside many of their compounds, so one that has been made can seem unstable, most of all where that element is among its competing phases.", "r²SCAN can give a metal moments that are too large, or that the real one lacks, and can choose the wrong order."], "caution": "The crystal's structure or ground state is in some doubt; see the notes after the results.", "structure": {"cell": {"a": 4.238, "c": 2.977}, "sites": [["Ti", "2e", 0, 0.5, 0.5], ["Co", "1a", 0, 0, 0], ["Ni", "1c", 0.5, 0.5, 0]], "relaxed_in": "r²SCAN", "starting_structure": "a calculated one from the Alexandria database"}, "values": {"mean_charges_e": {"Ti": 1.31, "Co": -1.23, "Ni": -1.4}, "mean_basin_volumes_Å3": {"Ti": 10.0, "Co": 16.6, "Ni": 16.8}}, "ground_state": {"method": "r²SCAN", "program": "our DFT code", "energy_above_hull_meV_per_atom": 47, "magnetic_order": "antiferromagnetic"}, "notes_on_the_results": {"notes": ["The remaining notes are on the crystal's structure and ground state.", "Another structure of this formula, one from the Materials Project in space group P4/mmm too but with its atoms arranged differently, lies 8 meV per atom below the crystal."]}, "run_times": {"this_property": ["Our DFT code, r²SCAN single point with Bader charges (8 atoms, 1,920 k-points, spin-polarised): 57 s on 16 vCPUs (Intel Xeon)."]}}